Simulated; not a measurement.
{"formula": "Na2BeB2O5", "space_group": "C2/c", "property": "point defect", "of": {"defect": "interstitial H"}, "method": {"name": "r²SCAN supercell at one k-point, searched from several starting structures in PBEsol, corrected for its size, and set against HSE06's band edges", "program": "VASP 6.6.1, with our DFT code for the band edges and the permittivity, and pydefect 0.10.1 for the correction", "known_error": "Hydrogen's levels were 0.07 eV from measured ones on average in eight semiconductors, though in wide gaps it came out deep where a shallow state is also seen; formation energies were 0.5 eV off for Schottky and Frenkel pairs, nearly all in halides, and a like calculation of neutral oxygen vacancies was 0.8 eV off."}, "notes": ["Charges from +1 to −1 were calculated, in a supercell of 80 atoms whose images lie 9.7 Å apart. There, at one mean-value k-point, away from Γ, VASP relaxed ten defect structures with PBEsol, and then, with r²SCAN, the best at each charge that the defect held. A relaxation stops, often at its first step in the second functional, once it is predicted to gain under 4 meV more in the first or 8 meV in the second, and that gain is counted. One that runs out of steps may have up to 50 meV left. The size correction (after Kumagai and Oba) uses a static permittivity of 4.6 to 6.1 by axis.", "Only its likeliest places were calculated, so a lower one may have been missed. Only the nearest neighbours are listed, so longer bonds may be left out. HSE06 often makes so wide a gap too narrow, by a few tenths of an eV or, in the widest, by over 2 eV, so levels may lie further from one edge or both than is given, and one just inside the true gap may be missed. The edges' error also passes into the formation energies of charged states, and of those with a shallow or localised carrier.", "The remaining notes are on the crystal's structure and ground state.", "The gap in r²SCAN is typically 20 to 30% too narrow, by our tests."], "structure": {"cell": {"a": 5.782, "b": 8.143, "c": 8.868, "beta": 100.28}, "sites": [["Na", "8f", 0.0148, 0.1948, 0.0749], ["Be", "4e", 0, 0.7904, 0.25], ["B", "8f", 0.1652, 0.4928, 0.6768], ["O", "4e", 0, 0.4267, 0.25], ["O", "8f", 0.1559, 0.3277, 0.6588], ["O", "8f", 0.1697, 0.0888, 0.8722]], "relaxed_in": "r²SCAN", "starting_structure": "a measured one from the Crystallography Open Database"}, "values": {"host_band_gap_eV": 6.76, "stable_charges": [1, -1], "transition_levels": [{"charges": "+1/-1", "above_valence_band_eV": 4.03, "below_conduction_band_eV": 2.73}], "formation_energy_with_fermi_level_at_valence_band_top_eV": {"+1": -1.73, "-1": 6.33}, "formation_energy_with_fermi_level_in_mid_gap_eV": 1.65, "growth_for_these_energies": {"favours_the_defect": "most", "chemical_potentials_from_elements_at_0_K_eV": {"H": -0.71}, "in_equilibrium_with": ["H₂ gas at 1000 K and 1 bar"]}}, "ground_state": {"method": "r²SCAN", "program": "our DFT code", "energy_above_hull_meV_per_atom": 0, "magnetic_order": "none"}, "notes_on_the_results": {"notes": ["Aligned by the mean electrostatic potential, HSE06's valence-band top lies 0.84 eV below r²SCAN's, and its conduction-band bottom 0.29 eV above r²SCAN's, whose gap is 5.63 eV with the supercell's settings. Unless it is said below, a deep level stays put while those edges move, so its depth changes by that edge's shift.", "The level (+1/−1) takes more than one electron at once (negative U), and there the charge 0 lies 1.05 eV higher.", "At a charge of +1, it has 1 O at 1.03 Å. At a charge of −1, it has 2 B at 1.41 to 1.45 Å.", "With the Fermi level at the valence-band top, the formation energy is 3.35 eV at a charge of 0. By these runs that charge is never stable.", "H₂ is taken as no richer than at 1000 K and 1 bar, and all else is at 0 K. Steam and hydrogen's other gaseous compounds are counted only as solids at 0 K, so in a crystal that hydrogen reduces easily the true formation energy is higher. With the Fermi level less than 1.73 eV above the valence-band top, or less than 0.43 eV below the conduction-band bottom, its energy is below zero, so it would form until it had pushed the Fermi level back."]}, "run_times": {"this_property": ["Our DFT code, r²SCAN single point (20 atoms, 42 k-points): 16 s on 4 vCPUs (Intel Xeon).", "Our DFT code, HSE06 single point with band energies (20 atoms, 30 k-points, bands at 2 k-points): 78 s on 16 vCPUs (Intel Xeon).", "Our DFT code, r²SCAN single point with band energies (20 atoms, 108 k-points, bands at 4 k-points): 22 s on 4 vCPUs (Intel Xeon).", "Our DFT code, r²SCAN DFPT Γ-point phonons, permittivity and Born charges with their ground state (20 atoms, 42 k-points, further k-points of its own for the field's response): 41 s on 16 vCPUs (Intel Xeon).", "pydefect, finite-size charge corrections, 10 runs: 1 to 2 s each on 4 vCPUs (AMD EPYC), summing to 19 s.", "Its runs, timed or not, include those on the perfect crystal, and any on an element, but not those behind its hull of competing phases."]}}